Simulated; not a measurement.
{"formula": "Ba3Lu2O5F2", "space_group": "I4/mmm", "property": "spin–orbit splittings at the band edges", "method": {"name": "r²SCAN with spin–orbit coupling", "program": "dft", "known_error": "In our tests on 11 semiconductors with no atom heavier than tellurium, r²SCAN's split-off energies were typically 5% under the measured ones (in Carrier and Wei, arXiv:cond-mat/0403409), while its gaps are usually too narrow, and its spin splittings have had only one test against measurement (Sakano et al., arXiv:1205.3005)."}, "notes": ["The bands, and so the gap, were made self-consistent with spin–orbit coupling, with no atom moved.", "The crystal has an inversion, which with time reversal keeps every level twofold, so no band's spins are split.", "r²SCAN puts lutetium's filled 4f level too high, so it may form the valence top here or mix into it, where a real crystal's doesn't.", "Coordinates of k are in the reciprocal axes of the conventional cell.", "The remaining notes are on the crystal's structure and ground state.", "The gap in r²SCAN is typically 20 to 30% too narrow, by our tests."], "values": {"r²SCAN_gap_without_the_coupling_eV": 3.88, "r²SCAN_gap_with_the_coupling_eV": 3.64, "valence_top_at": "zone-boundary point k = (0, 0, 1)", "conduction_bottom_at": "Γ", "valence_spin_splitting_meV": 0, "valence_spin_splitting_coefficient_α_eV_Å": 0, "conduction_spin_splitting_meV": 0, "conduction_spin_splitting_coefficient_α_eV_Å": 0}, "structure": {"cell": {"a": 4.319, "c": 22.347}, "sites": [["Ba", "2a", 0, 0, 0], ["Ba", "4e", 0, 0, 0.1762], ["Lu", "4e", 0, 0, 0.4061], ["O", "2b", 0, 0, 0.5], ["O", "8g", 0, 0.5, 0.1055], ["F", "4e", 0, 0, 0.2966]], "relaxed_in": "r²SCAN", "starting_structure": "a calculated one, made by putting other elements into a structure from the Materials Project or the Crystallography Open Database and relaxing it with the learned potential PET-OMat"}, "ground_state": {"method": "r²SCAN", "program": "dft", "energy_above_hull_meV_per_atom": 1, "magnetic_order": "none"}, "notes_on_the_results": {"notes": ["Without the coupling, neither edge is a threefold level that lies clear of the other bands, so no split-off energy is given."]}, "run_times": {"this_property": ["r²SCAN+SOC single point with band energies (12 atoms, 49 k-points, with a search for the band edges over many further k-points): 10 s on 16 vCPUs (AMD EPYC)."]}}